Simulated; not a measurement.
{"formula": "Ba4RhI3", "space_group": "P2/c", "property": "electric field gradients and quadrupole couplings", "method": {"name": "r²SCAN+rVV10", "program": "dft", "known_error": "In our tests on 74 crystals, none a known magnet or with a U, 83 quadrupole couplings lay typically 10% from the measured ones, but small ones can be far off, and in four salts with nearly degenerate d orbitals Fe's Mössbauer splittings were mostly 1.6 to 3 times too large."}, "notes": ["The gradients are for atoms at rest. Vzz is the tensor's principal value of largest size. A coupling is the size of eQVzz/h, for the isotope's tabulated quadrupole moment Q (Stone, IAEA, INDC(NDS)-0833, 2021). A site's number counts its element's sites in the structure's order.", "Spin–orbit coupling is left out, which can move the gradients at and beside I. In our tests it moved some heavy elements' by next to nothing, and Bi's in Bi₂Se₃ by over half.", "The gradients are those of the magnetic state, whose order, uneven filling of the orbitals or slight distortion can give a site a gradient or an asymmetry that the structure's symmetry forbids. Where it makes a site's atoms differ, the largest is given. An NQR line leaves out the hyperfine field of that order, which would split it.", "The remaining notes are on the crystal's structure and ground state.", "Without a U, r²SCAN+rVV10 can turn an insulating oxide or halide with moments into a metal."], "caution": "Some of these results are doubtful; see the notes after them.", "structure": {"cell": {"a": 8.944, "b": 9.89, "c": 8.069, "beta": 109.82}, "sites": [["Ba", "4g", 0.2007, 0.1016, 0.4882], ["Ba", "4g", 0.2185, 0.3283, 0.9639], ["Rh", "2e", 0, 0.8694, 0.25], ["I", "2e", 0, 0.3933, 0.25], ["I", "2f", 0.5, 0.1187, 0.25], ["I", "2f", 0.5, 0.618, 0.25]], "relaxed_in": "r²SCAN+rVV10", "starting_structure": "a calculated one from the Alexandria database"}, "values": {"sites": {"Ba1": {"Vzz_1e21_V_per_m2": -4.57, "asymmetry": 0.76, "isotope": "137Ba", "quadrupole_coupling_size_MHz": 26.1, "highest_NQR_line_MHz": 14.2}, "Ba2": {"Vzz_1e21_V_per_m2": -2.14, "asymmetry": 0.63, "isotope": "137Ba", "quadrupole_coupling_size_MHz": 12.2, "highest_NQR_line_MHz": 6.48}, "Rh": {"Vzz_1e21_V_per_m2": -10.9, "asymmetry": 0.01}, "I1": {"Vzz_1e21_V_per_m2": -3.0, "asymmetry": 0.47, "Vzz_axis": "at 55° to its shortest bond (to Ba)", "isotope": "127I", "quadrupole_coupling_size_MHz": 49.9, "highest_NQR_line_MHz": 14.4}, "I2": {"Vzz_1e21_V_per_m2": 2.4, "asymmetry": 0.59, "Vzz_axis": "at 53° to its shortest bond (to Ba)", "isotope": "127I", "quadrupole_coupling_size_MHz": 39.9, "highest_NQR_line_MHz": 11.3}, "I3": {"Vzz_1e21_V_per_m2": -3.62, "asymmetry": 0.65, "Vzz_axis": "along c", "isotope": "127I", "quadrupole_coupling_size_MHz": 60.2, "highest_NQR_line_MHz": 16.9}}}, "ground_state": {"method": "r²SCAN+rVV10", "program": "dft", "energy_above_hull_meV_per_atom": 0, "magnetic_order": "ferromagnetic", "kind_of_order_is_decided_in_this_method": false}, "notes_on_the_results": {"notes": ["By Löwdin's projections, I1's p orbital along the axis of Vzz holds 1.77 electrons, and the two across it 1.74 each on average; I2's p orbital along the axis of Vzz holds 1.73 electrons, and the two across it 1.77 each on average; I3's p orbital along the axis of Vzz holds 1.81 electrons, and the two across it 1.78 each on average. These counts move charge from anions to cations, so they compare only between sites with like neighbours, and to about 0.03 electron. In our tests an imbalance of under 0.2 electron followed the gradient poorly.", "At Ba1, Ba2 and Rh, a coarser mesh of k-points may change the gradient by up to a quarter, or by 0.04 × 10²¹ V/m² where it is small.", "The remaining notes are on the crystal's structure and ground state.", "The magnetic order is undecided, since a rougher run with opposed spins, which are slight within the atomic spheres, ended near or below parallel spins and wasn't followed up. DFT often gives a metal weak moments that the real one lacks, so this one's may not be real."]}, "run_times": {"this_property": ["r²SCAN+rVV10 single point with electric field gradients, 2 runs (16 atoms, spin-polarised): 3.2 min (150 k-points) and 5.4 min (280 k-points) on 16 vCPUs (Intel Xeon).", "r²SCAN+rVV10 single point (16 atoms, 150 k-points, spin-polarised): 3.6 min on 16 vCPUs (Intel Xeon).", "Together these used 3.3 vCPU-hours."]}}